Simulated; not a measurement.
{"material": "amorphous SiO₂/largely crystalline HfO₂ with an oxide layer of 50% Ba and 50% Ca", "family": "dipole layers between amorphous silica and largely crystalline hafnia", "design": {"dopant": "Ca", "codopant": "Ba", "share": 50}, "added_cations_1e14_per_cm2": {"Ba": 3.63, "Ca": 3.63}, "method": "Learned potentials made this structure. NEP89 quenched the two films, and PET-MAD relaxed them, and then, with every mass set to 25 u, melted the middle of the stack at 5000 K, held it at 3200 K for 4.5 ps, cooled it to 1400 K in 9 ps and then to 100 K, and relaxed it. r²SCAN at 500 eV (PAW, Γ point, dipole correction) then relaxed it for up to 12 steps, towards 0.12 eV/Å. Atoms tagged 0 stayed where the potentials put them, and those tagged 2 moved as one body. The undoped stacks' and crystalline oxides' values were calculated beforehand in the DFT code, with the same PAW files. A threshold shift is the vacuum step of a blank, which is the same stack with a layer of HfO₂, less this stack's.", "check_against_measurements": "This method missed its check: for six elements, differences between mean shifts were 0.32 V off, where 0.25 was allowed and predicting no change gives 0.44. That supports a large change's direction, and not its size. The other quantities are unchecked. No measured shift was compared for Ba. No measured shift was compared for Ca.", "limits": "There is no silicon channel, gate metal or fixed charge, and the layer was put at the interface by hand. The potentials have no explicit long-range electrostatics. PET-MAD's energies favour large dipoles more than r²SCAN's do, so it probably exaggerates differences between layers. The slab's free faces can set its gap. The melt's height is fixed by an assumed volume for each oxide, which the added thickness mostly repeats.", "note": "This is one small glass. Its step scatters from glass to glass by 0.6 to 1.2 V, depending on the layer, so only the mean of many is a prediction. A state's shares are as the DFT code divides it among the atoms, and another division would give other shares.", "zero_of_the_shifts": "The blank only adds HfO₂ to HfO₂, which should shift nothing, yet its vacuum step lies 0.26 ± 0.05 V from that of the stack with no layer, for an unknown cause. So the zero of these shifts is unsure by about that much, and those from the blank were mostly more negative than the measured ones.", "threshold_shift_of_all_cells_V": {"mean": -1.093, "standard_error": 0.077, "cells": 128, "mean_from_the_stack_with_no_layer": -0.828}, "r2SCAN": {"vacuum_step_hafnia_less_silica_eV": -0.564, "slab_gap_eV": 3.722, "highest_filled_state_shares": {"O": 0.89, "Si": 0.0, "Hf": 0.0, "Ba": 0.1, "Ca": 0.0}, "lowest_empty_state_shares": {"O": 0.39, "Si": 0.0, "Hf": 0.6, "Ba": 0.01, "Ca": 0.0}, "threshold_shift_V": -0.443, "largest_force_left_eV_per_angstrom": 0.064, "dopants": {"Ba": {"effective_coordination_number": 4.6, "oxygen_bond_angstrom": 2.635, "share_of_its_oxygens_on_Si": 0.35, "share_of_its_oxygens_on_Hf": 0.65}, "Ca": {"effective_coordination_number": 4.77, "oxygen_bond_angstrom": 2.3, "share_of_its_oxygens_on_Si": 0.47, "share_of_its_oxygens_on_Hf": 0.63}}, "Si_O_Si_bridges": 44, "oxygens_on_one_Si": 8, "O_O_bonds": 0}, "structure_from_the_learned_potentials": {"cell_angstrom": [10.5, 10.5, 29.0], "elements": "O Si O Si O O O O O O Si O Si O O O O Si O Si O O O Si O O Si O O O O Si Si Si O O Si O Si O O O O O O O Si Si Si O Si O Si Si O Si O O O O Si O Si Si O O O O O O Si O O Hf O O Hf Hf Hf Hf O Hf O O Hf O Hf Hf Hf Hf O Hf O O O Hf O O Hf Hf O O O O O O O O O O O Hf Hf O O O O O Hf O Hf Hf O Hf Hf O O O Hf O O O O O O O Hf O O O O O O O Ba O Ca O Ca Ba Ba O O Ca O O O Ba O Ca", "tags": "0111001110100100101001000110011000001110001100011101000001111011111110112112122221121222211112211221122221221212112122212112111222211211111212111111111111111111", "positions_angstrom": [[3.092, 1.121, 7.641], [9.736, 8.667, 11.415], [5.528, 5.753, 9.62], [7.273, 10.295, 10.749], [2.183, 6.984, 5.85], [3.866, 6.94, 7.89], [1.828, 2.156, 9.745], [9.924, 8.219, 9.86], [2.53, 0.586, 11.756], [9.058, 6.115, 8.559], [1.989, 9.739, 11.052], [5.565, 9.463, 7.482], [1.804, 0.98, 8.606], [0.09, 5.766, 10.518], [3.583, 2.873, 5.827], [0.832, 9.074, 6.488], [9.198, 2.939, 10.875], [8.568, 6.41, 7.048], [1.822, 10.081, 9.467], [7.041, 9.083, 8.044], [3.903, 4.361, 8.124], [9.507, 7.322, 12.308], [1.005, 6.893, 8.161], [4.42, 4.039, 6.61], [9.868, 6.897, 6.159], [7.959, 5.73, 10.949], [5.959, 3.947, 15.407], [9.535, 0.22, 5.48], [8.294, 2.97, 8.109], [0.907, 2.64, 12.229], [6.16, 0.303, 11.764], [8.001, 0.454, 6.013], [0.483, 0.132, 6.215], [3.167, 1.306, 6.036], [6.786, 10.088, 5.275], [8.024, 4.979, 6.426], [2.968, 6.891, 11.737], [9.704, 4.676, 12.765], [9.427, 5.826, 11.666], [7.524, 7.674, 7.29], [7.779, 2.079, 5.834], [0.487, 0.898, 7.662], [6.973, 9.1, 9.658], [9.339, 7.465, 15.119], [7.997, 10.326, 7.542], [5.934, 3.531, 6.816], [3.774, 6.914, 6.246], [8.097, 2.621, 9.71], [2.208, 2.162, 11.358], [2.916, 8.442, 11.195], [7.532, 3.424, 6.758], [6.712, 6.787, 13.799], [3.947, 5.738, 8.997], [5.308, 9.598, 5.885], [4.627, 8.132, 5.534], [0.841, 7.464, 6.637], [4.285, 0.281, 5.468], [7.767, 1.066, 9.866], [8.5, 9.677, 11.66], [0.577, 9.446, 11.852], [9.837, 3.023, 12.428], [4.343, 5.45, 5.782], [10.343, 6.755, 9.271], [6.537, 5.039, 10.643], [6.754, 3.468, 10.197], [4.391, 6.855, 12.586], [3.459, 2.972, 11.888], [3.059, 5.985, 10.327], [7.326, 4.799, 15.85], [1.712, 0.873, 5.403], [5.474, 5.913, 13.292], [9.236, 2.284, 13.702], [3.716, 3.076, 21.718], [7.641, 6.861, 15.598], [7.98, 6.592, 17.841], [8.917, 8.322, 23.673], [1.286, 8.248, 18.349], [10.214, 3.071, 23.301], [2.302, 8.323, 22.2], [4.966, 3.071, 23.303], [6.437, 10.071, 21.911], [6.514, 8.425, 18.279], [0.097, 9.98, 18.02], [8.966, 6.57, 21.715], [9.168, 10.081, 19.544], [8.916, 1.324, 23.673], [10.213, 6.57, 23.301], [10.215, 10.07, 23.302], [7.55, 1.321, 22.197], [1.536, 4.832, 17.965], [5.18, 4.597, 19.542], [3.806, 3.031, 19.643], [2.663, 2.982, 17.965], [8.966, 10.07, 21.716], [3.668, 8.324, 23.676], [6.651, 4.855, 18.156], [0.71, 1.623, 16.381], [3.667, 4.828, 23.677], [2.301, 4.824, 22.201], [4.026, 6.549, 19.553], [5.21, 9.907, 17.91], [0.858, 4.822, 23.723], [3.667, 1.324, 23.676], [8.917, 4.823, 23.674], [1.188, 6.573, 21.912], [2.766, 6.587, 17.993], [8.967, 3.072, 21.715], [6.11, 8.32, 23.721], [7.808, 1.298, 20.063], [6.439, 3.071, 21.912], [4.195, 0.295, 14.863], [4.965, 10.07, 23.302], [1.267, 1.26, 18.271], [7.922, 9.971, 17.984], [6.109, 1.321, 23.724], [6.607, 8.421, 16.143], [1.188, 3.072, 21.914], [1.188, 10.073, 21.913], [7.552, 4.821, 22.198], [2.57, 10.101, 18.098], [2.3, 1.323, 22.202], [9.111, 6.718, 19.594], [10.286, 8.362, 19.85], [7.55, 8.322, 22.198], [3.971, 10.094, 19.559], [2.579, 4.831, 20.018], [2.496, 1.348, 20.086], [3.716, 10.073, 21.718], [4.964, 6.571, 23.301], [6.437, 6.571, 21.911], [3.717, 6.574, 21.717], [8.019, 4.868, 19.948], [7.887, 3.128, 17.95], [0.859, 8.322, 23.725], [1.015, 4.695, 16.063], [10.29, 1.311, 19.676], [9.018, 2.929, 19.611], [5.478, 6.584, 17.988], [0.057, 3.549, 18.485], [0.859, 1.321, 23.725], [5.086, 8.314, 19.827], [6.109, 4.82, 23.723], [7.767, 8.283, 20.005], [2.575, 8.268, 20.021], [6.479, 0.022, 14.309], [0.238, 6.331, 18.506], [5.522, 2.47, 12.126], [5.396, 3.636, 16.907], [0.79, 6.483, 14.696], [3.827, 8.647, 15.912], [10.142, 9.893, 15.536], [6.079, 2.666, 14.465], [5.892, 4.812, 12.138], [6.515, 1.281, 18.066], [1.848, 6.533, 12.78], [4.962, 5.025, 14.589], [1.324, 8.177, 16.303], [2.948, 2.355, 14.963], [4.975, 1.431, 19.584], [9.703, 3.29, 16.011]]}, "structure_after_r2SCAN": {"cell_angstrom": [10.5, 10.5, 29.0], "elements": "O Si O Si O O O O O O Si O Si O O O O Si O Si O O O Si O O Si O O O O Si Si Si O O Si O Si O O O O O O O Si Si Si O Si O Si Si O Si O O O O Si O Si Si O O O O O O Si O O Hf O O Hf Hf Hf Hf O Hf O O Hf O Hf Hf Hf Hf O Hf O O O Hf O O Hf Hf O O O O O O O O O O O Hf Hf O O O O O Hf O Hf Hf O Hf Hf O O O Hf O O O O O O O Hf O O O O O O O Ba O Ca O Ca Ba Ba O O Ca O O O Ba O Ca", "tags": "0111001110100100101001000110011000001110001100011101000001111011111110112112122221121222211112211221122221221212112122212112111222211211111212111111111111111111", "positions_angstrom": [[3.092, 1.121, 7.641], [9.725, 8.655, 11.362], [5.533, 5.766, 9.542], [7.265, 10.249, 10.721], [2.183, 6.984, 5.85], [3.866, 6.94, 7.89], [1.754, 2.174, 9.706], [9.945, 8.227, 9.814], [2.48, 0.624, 11.726], [9.058, 6.115, 8.559], [1.985, 9.749, 11.04], [5.565, 9.463, 7.482], [1.804, 0.98, 8.606], [0.047, 5.737, 10.495], [3.583, 2.873, 5.827], [0.832, 9.074, 6.488], [9.159, 2.971, 10.793], [8.568, 6.41, 7.048], [1.832, 10.084, 9.455], [7.041, 9.083, 8.044], [3.903, 4.361, 8.124], [9.421, 7.304, 12.214], [1.005, 6.893, 8.161], [4.42, 4.039, 6.61], [9.868, 6.897, 6.159], [7.891, 5.629, 10.9], [5.793, 3.71, 15.126], [9.535, 0.22, 5.48], [8.294, 2.97, 8.109], [0.804, 2.6, 12.2], [6.07, 0.186, 11.652], [8.001, 0.454, 6.013], [0.483, 0.132, 6.215], [3.167, 1.306, 6.036], [6.786, 10.088, 5.275], [8.024, 4.979, 6.426], [2.909, 6.908, 11.682], [9.645, 4.658, 12.72], [9.348, 5.794, 11.606], [7.524, 7.674, 7.29], [7.779, 2.079, 5.834], [0.487, 0.898, 7.662], [7.004, 9.042, 9.644], [9.163, 7.306, 14.921], [7.997, 10.326, 7.542], [5.934, 3.531, 6.816], [3.774, 6.914, 6.246], [8.056, 2.585, 9.674], [2.111, 2.19, 11.316], [2.942, 8.475, 11.185], [7.532, 3.424, 6.758], [6.697, 6.497, 13.488], [3.947, 5.738, 8.997], [5.308, 9.598, 5.885], [4.627, 8.132, 5.534], [0.841, 7.464, 6.637], [4.285, 0.281, 5.468], [7.758, 1.03, 9.854], [8.513, 9.687, 11.636], [0.572, 9.417, 11.832], [9.738, 3.007, 12.351], [4.343, 5.45, 5.782], [10.344, 6.746, 9.261], [6.477, 4.958, 10.552], [6.68, 3.398, 10.079], [4.29, 6.802, 12.57], [3.337, 3.039, 11.811], [3.033, 5.994, 10.293], [7.154, 4.545, 15.561], [1.712, 0.873, 5.403], [5.352, 5.739, 13.124], [9.061, 2.225, 13.544], [3.485, 2.805, 21.274], [7.492, 6.619, 15.334], [7.764, 6.341, 17.474], [8.685, 8.052, 23.229], [1.057, 8.006, 17.913], [9.982, 2.8, 22.857], [2.071, 8.053, 21.756], [4.734, 2.801, 22.859], [6.206, 9.801, 21.467], [6.263, 8.187, 17.876], [-0.144, 9.729, 17.567], [8.734, 6.3, 21.271], [8.924, 9.82, 19.088], [8.685, 1.054, 23.229], [9.982, 6.3, 22.857], [9.983, 9.8, 22.858], [7.319, 1.051, 21.753], [1.342, 4.571, 17.584], [4.96, 4.336, 19.168], [3.602, 2.766, 19.211], [2.468, 2.718, 17.532], [8.734, 9.8, 21.272], [3.436, 8.054, 23.232], [6.456, 4.599, 17.822], [0.516, 1.376, 15.975], [3.436, 4.557, 23.233], [2.07, 4.554, 21.757], [3.801, 6.29, 19.126], [4.972, 9.663, 17.483], [0.626, 4.551, 23.279], [3.436, 1.054, 23.232], [8.686, 4.552, 23.23], [0.957, 6.303, 21.468], [2.559, 6.326, 17.554], [8.736, 2.801, 21.271], [5.879, 8.05, 23.277], [7.582, 1.027, 19.619], [6.207, 2.8, 21.468], [3.986, 0.091, 14.563], [4.733, 9.8, 22.858], [1.04, 0.99, 17.861], [7.67, 9.723, 17.53], [5.878, 1.05, 23.28], [6.319, 8.105, 15.765], [0.956, 2.801, 21.47], [0.957, 9.803, 21.469], [7.32, 4.551, 21.754], [2.334, 9.836, 17.665], [2.069, 1.052, 21.757], [8.907, 6.472, 19.181], [10.06, 8.114, 19.403], [7.319, 8.051, 21.754], [3.731, 9.84, 19.12], [2.351, 4.561, 19.578], [2.271, 1.088, 19.642], [3.485, 9.802, 21.273], [4.733, 6.3, 22.857], [6.206, 6.3, 21.466], [3.485, 6.304, 21.273], [7.803, 4.595, 19.527], [7.706, 2.848, 17.534], [0.628, 8.051, 23.281], [0.859, 4.405, 15.683], [10.065, 1.028, 19.26], [8.814, 2.647, 19.193], [5.274, 6.302, 17.616], [-0.128, 3.265, 18.091], [0.628, 1.05, 23.281], [4.847, 8.065, 19.408], [5.878, 4.55, 23.279], [7.545, 8.031, 19.574], [2.341, 8.002, 19.579], [6.258, -0.194, 14.19], [0.017, 6.061, 18.08], [5.361, 2.318, 11.927], [5.206, 3.327, 16.594], [0.562, 6.248, 14.462], [3.587, 8.334, 15.424], [10.06, 9.719, 15.0], [5.918, 2.467, 14.146], [5.684, 4.665, 11.939], [6.282, 1.044, 17.65], [1.721, 6.595, 12.645], [4.804, 4.849, 14.389], [1.148, 7.955, 15.883], [2.766, 2.229, 14.764], [4.752, 1.166, 19.166], [9.488, 3.056, 15.734]]}, "run_times": ["melt and quench of 2 cells with the learned potential PET-MAD, 64 runs (160 atoms): 1,966 to 6,242 s each on 4 vCPUs (AMD EPYC, Intel Xeon).", "r²SCAN relaxation, 128 runs (160 atoms): 118 to 1,112 s each on 16 vCPUs (AMD EPYC, Intel Xeon).", "HSE06 single point, 4 runs (160 atoms): 519 to 1,405 s each on 16 vCPUs (AMD EPYC, Intel Xeon)."]}